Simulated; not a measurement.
{"formula": "Zr(BH4)4", "space_group": "P-43m", "property": "electric field gradients and quadrupole couplings", "method": {"name": "r²SCAN+rVV10", "program": "dft", "known_error": "In our tests on 74 crystals, 83 quadrupole couplings of various elements lay typically 10% from the measured ones, and within 25% four times in five, though small ones can be far off."}, "notes": ["The gradients are for atoms at rest. Vzz is the tensor's principal value of largest size. A coupling is the size of eQVzz/h, for the isotope's tabulated quadrupole moment Q (Stone, IAEA, INDC(NDS)-0833, 2021). A site's number counts its element's sites in the structure's order.", "Our tests had no ²H.", "The remaining notes are on the crystal's structure and ground state.", "In a crystal of molecules, the gap in r²SCAN+rVV10 was typically 35 to 45% narrower than by G₀W₀ in our tests."], "structure": {"cell": {"a": 5.767}, "sites": [["Zr", "1a", 0, 0, 0], ["B", "4e", 0.2307, 0.2307, 0.2307], ["H", "4e", 0.3495, 0.3495, 0.3495], ["H", "12i", 0.2617, 0.2617, 0.0192]], "relaxed_in": "r²SCAN+rVV10", "starting_structure": "a measured one from the Crystallography Open Database"}, "values": {"sites": {"Zr": {"Vzz_1e21_V_per_m2": 0.0}, "B": {"Vzz_1e21_V_per_m2": -1.36, "asymmetry": 0.0, "Vzz_axis": "along ⟨111⟩ (towards a neighbouring H)", "isotope": "11B", "quadrupole_coupling_size_MHz": 1.34, "highest_NQR_line_MHz": 0.668}, "H1": {"Vzz_1e21_V_per_m2": 2.05, "asymmetry": 0.0, "isotope": "2H", "quadrupole_coupling_size_MHz": 0.142, "highest_NQR_line_MHz": 0.106}, "H2": {"Vzz_1e21_V_per_m2": 1.49, "asymmetry": 0.31, "isotope": "2H", "quadrupole_coupling_size_MHz": 0.103, "highest_NQR_line_MHz": 0.085}}}, "ground_state": {"method": "r²SCAN+rVV10", "program": "dft", "energy_above_hull_meV_per_atom": 0, "magnetic_order": "none"}, "notes_on_the_results": {"notes": ["Among the atoms of B, Vzz lies along 4 different directions.", "By Löwdin's projections, B's p orbital along the axis of Vzz holds 1.06 electrons, and the two across it 0.79 each on average. These counts move charge from anions to cations, so they compare only between sites with like neighbours, and to about 0.03 electron. In our tests such counts followed large changes of a gradient, but not always those of about 10%."]}, "run_times": {"this_property": ["r²SCAN+rVV10 single point with electric field gradients (21 atoms, 256 k-points): 9 s on 4 vCPUs (AMD EPYC).", "r²SCAN+rVV10 single point (21 atoms, 256 k-points): 8 s on 4 vCPUs (AMD EPYC).", "Together these used 68 vCPU-seconds."]}}